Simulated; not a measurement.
{"series": "Core levels after adsorption of AlMe2Cl on monoclinic HfO₂(-111)", "what_changes": "how the surface is ended", "about": "These values are gathered from the members' own records, and the series may have further members that aren't given here. A pair of members is compared in the methods that have both. The methods disagree on it if two put it in opposite orders, each by more than any stated margin, and it's otherwise too close to tell if one is within that margin. Signs are counted likewise. A percentage is null where the mean size is within the margin. Agreement between methods doesn't show that they're right.", "quantities": [{"quantity": "Al 2p3/2 binding energy from the clean face's vacuum level, in eV", "methods_and_checks": ["Plane-wave PAW DFT in VASP 6.6.1, as the difference of total energies with and without a core hole, corrected on a surface for the hole's periodic images. Each functional takes the same structure, which r²SCAN+rVV10 in our DFT code relaxed, mostly from a learned potential's proposal. Each element's binding energies are tied to one measured line, so the functionals' agreement on their size shows little, and it's their changes between members that test them. The runs have a frozen core, and on our test molecules r²SCAN's 2p shifts of Al, Si, P and S were on average 6 to 7% larger than all-electron PySCF's, by up to 0.6 eV, and some metals' were off by as large a share or more. A small shift whose initial- and final-state parts nearly cancel can be off by a larger one. A member with unlike atoms of an element gives the sort that its note names. Unless the quantity names an element, that atom can be of another element from one member to the next, as the one that binds comes first. Outside metals each face has its own zero, its vacuum level, so a change of binding energy between faces includes that of their potentials, and spectra wouldn't show it as it stands. Members can differ in their site and coverage, and their own records have the known errors."], "members": [{"member": "bare monoclinic HfO₂(-111)", "note": "2p3/2 of Al in AlMe2Cl, bonded to 2 C and Cl, and to O of the surface; its sort is unchecked against measurements", "r²SCAN": 78.44, "HSE06": 78.41, "PBEsol": 78.33}, {"member": "fluorinated monoclinic HfO₂(-111), with 18.3 F per nm²", "note": "2p3/2 of Al in AlMe2Cl, bonded to 2 C and Cl, and to F of the surface; its sort is unchecked against measurements", "r²SCAN": 79.7, "HSE06": 79.71, "PBEsol": 79.56}, {"member": "hydroxylated monoclinic HfO₂(-111), with 2.3 terminal OH and 2.3 bridging OH per nm²", "note": "2p3/2 of Al in AlMe2Cl, bonded to 2 C and Cl, and to O of the surface; its sort is unchecked against measurements", "r²SCAN": 78.14, "HSE06": 78.1, "PBEsol": 77.99}], "agreement": {"margin": 0.1, "all methods": {"on_each_member's_sign": {"agree": 3, "disagree": 0}, "on_each_pair's_order": {"agree": 3, "disagree": 0}}, "HSE06 against r²SCAN": {"on_each_member's_sign": {"agree": 3, "disagree": 0}, "on_each_pair's_order": {"agree": 3, "disagree": 0}, "mean_difference": -0.02, "mean_absolute_difference_as_percent_of_the_mean_size": 0.0, "mean_absolute_difference_in_changes_between_members_as_percent_of_their_mean_size": 3.2}, "PBEsol against r²SCAN": {"on_each_member's_sign": {"agree": 3, "disagree": 0}, "on_each_pair's_order": {"agree": 3, "disagree": 0}, "mean_difference": -0.133, "mean_absolute_difference_as_percent_of_the_mean_size": 0.2, "mean_absolute_difference_in_changes_between_members_as_percent_of_their_mean_size": 2.6}}}, {"quantity": "shift from free AlMe2Cl's Al bonded to 2 C and Cl, in eV", "methods_and_checks": ["Plane-wave PAW DFT in VASP 6.6.1, as the difference of total energies with and without a core hole, corrected on a surface for the hole's periodic images. Each functional takes the same structure, which r²SCAN+rVV10 in our DFT code relaxed, mostly from a learned potential's proposal. Each element's binding energies are tied to one measured line, so the functionals' agreement on their size shows little, and it's their changes between members that test them. The runs have a frozen core, and on our test molecules r²SCAN's 2p shifts of Al, Si, P and S were on average 6 to 7% larger than all-electron PySCF's, by up to 0.6 eV, and some metals' were off by as large a share or more. A small shift whose initial- and final-state parts nearly cancel can be off by a larger one. A member with unlike atoms of an element gives the sort that its note names. Unless the quantity names an element, that atom can be of another element from one member to the next, as the one that binds comes first. Outside metals each face has its own zero, its vacuum level, so a change of binding energy between faces includes that of their potentials, and spectra wouldn't show it as it stands. Members can differ in their site and coverage, and their own records have the known errors."], "members": [{"member": "bare monoclinic HfO₂(-111)", "note": "2p3/2 of Al in AlMe2Cl, bonded to 2 C and Cl, and to O of the surface; counted from free AlMe2Cl's Al bonded to 2 C and Cl; its sort is unchecked against measurements", "r²SCAN": -2.01, "HSE06": -2.03, "PBEsol": -2.04}, {"member": "fluorinated monoclinic HfO₂(-111), with 18.3 F per nm²", "note": "2p3/2 of Al in AlMe2Cl, bonded to 2 C and Cl, and to F of the surface; counted from free AlMe2Cl's Al bonded to 2 C and Cl; its sort is unchecked against measurements", "r²SCAN": -0.75, "HSE06": -0.72, "PBEsol": -0.81}, {"member": "hydroxylated monoclinic HfO₂(-111), with 2.3 terminal OH and 2.3 bridging OH per nm²", "note": "2p3/2 of Al in AlMe2Cl, bonded to 2 C and Cl, and to O of the surface; counted from free AlMe2Cl's Al bonded to 2 C and Cl; its sort is unchecked against measurements", "r²SCAN": -2.31, "HSE06": -2.34, "PBEsol": -2.37}], "agreement": {"margin": 0.1, "all methods": {"on_each_member's_sign": {"agree": 3, "disagree": 0}, "on_each_pair's_order": {"agree": 3, "disagree": 0}}, "HSE06 against r²SCAN": {"on_each_member's_sign": {"agree": 3, "disagree": 0}, "on_each_pair's_order": {"agree": 3, "disagree": 0}, "mean_difference": -0.00667, "mean_absolute_difference_as_percent_of_the_mean_size": 1.6, "mean_absolute_difference_in_changes_between_members_as_percent_of_their_mean_size": 3.8}, "PBEsol against r²SCAN": {"on_each_member's_sign": {"agree": 3, "disagree": 0}, "on_each_pair's_order": {"agree": 3, "disagree": 0}, "mean_difference": -0.05, "mean_absolute_difference_as_percent_of_the_mean_size": 3.0, "mean_absolute_difference_in_changes_between_members_as_percent_of_their_mean_size": 1.9}}}, {"quantity": "Cl 2p3/2 binding energy from the clean face's vacuum level, in eV", "methods_and_checks": ["Plane-wave PAW DFT in VASP 6.6.1, as the difference of total energies with and without a core hole, corrected on a surface for the hole's periodic images. Each functional takes the same structure, which r²SCAN+rVV10 in our DFT code relaxed, mostly from a learned potential's proposal. Each element's binding energies are tied to one measured line, so the functionals' agreement on their size shows little, and it's their changes between members that test them. The runs have a frozen core, and on our test molecules r²SCAN's 2p shifts of Al, Si, P and S were on average 6 to 7% larger than all-electron PySCF's, by up to 0.6 eV, and some metals' were off by as large a share or more. A small shift whose initial- and final-state parts nearly cancel can be off by a larger one. A member with unlike atoms of an element gives the sort that its note names. Unless the quantity names an element, that atom can be of another element from one member to the next, as the one that binds comes first. Outside metals each face has its own zero, its vacuum level, so a change of binding energy between faces includes that of their potentials, and spectra wouldn't show it as it stands. Members can differ in their site and coverage, and their own records have the known errors."], "members": [{"member": "bare monoclinic HfO₂(-111)", "note": "2p3/2 of Cl in AlMe2Cl, bonded to Al, and to Hf of the surface; its sort is unchecked against measurements", "r²SCAN": 204.31, "HSE06": 204.29, "PBEsol": 204.3}, {"member": "fluorinated monoclinic HfO₂(-111), with 18.3 F per nm²", "note": "2p3/2 of Cl in AlMe2Cl, bonded to Al, and to Hf of the surface; its sort is unchecked against measurements", "r²SCAN": 205.27, "HSE06": 205.31, "PBEsol": 205.21}, {"member": "hydroxylated monoclinic HfO₂(-111), with 2.3 terminal OH and 2.3 bridging OH per nm²", "note": "2p3/2 of Cl in AlMe2Cl, bonded to Al, and to Hf of the surface; its sort is unchecked against measurements", "r²SCAN": 203.76, "HSE06": 203.74, "PBEsol": 203.73}], "agreement": {"margin": 0.1, "all methods": {"on_each_member's_sign": {"agree": 3, "disagree": 0}, "on_each_pair's_order": {"agree": 3, "disagree": 0}}, "HSE06 against r²SCAN": {"on_each_member's_sign": {"agree": 3, "disagree": 0}, "on_each_pair's_order": {"agree": 3, "disagree": 0}, "mean_difference": 0.0, "mean_absolute_difference_as_percent_of_the_mean_size": 0.0, "mean_absolute_difference_in_changes_between_members_as_percent_of_their_mean_size": 4.0}, "PBEsol against r²SCAN": {"on_each_member's_sign": {"agree": 3, "disagree": 0}, "on_each_pair's_order": {"agree": 3, "disagree": 0}, "mean_difference": -0.0333, "mean_absolute_difference_as_percent_of_the_mean_size": 0.0, "mean_absolute_difference_in_changes_between_members_as_percent_of_their_mean_size": 3.3}}}, {"quantity": "shift from free AlMe2Cl's Cl bonded to Al, in eV", "methods_and_checks": ["Plane-wave PAW DFT in VASP 6.6.1, as the difference of total energies with and without a core hole, corrected on a surface for the hole's periodic images. Each functional takes the same structure, which r²SCAN+rVV10 in our DFT code relaxed, mostly from a learned potential's proposal. Each element's binding energies are tied to one measured line, so the functionals' agreement on their size shows little, and it's their changes between members that test them. The runs have a frozen core, and on our test molecules r²SCAN's 2p shifts of Al, Si, P and S were on average 6 to 7% larger than all-electron PySCF's, by up to 0.6 eV, and some metals' were off by as large a share or more. A small shift whose initial- and final-state parts nearly cancel can be off by a larger one. A member with unlike atoms of an element gives the sort that its note names. Unless the quantity names an element, that atom can be of another element from one member to the next, as the one that binds comes first. Outside metals each face has its own zero, its vacuum level, so a change of binding energy between faces includes that of their potentials, and spectra wouldn't show it as it stands. Members can differ in their site and coverage, and their own records have the known errors."], "members": [{"member": "bare monoclinic HfO₂(-111)", "note": "2p3/2 of Cl in AlMe2Cl, bonded to Al, and to Hf of the surface; counted from free AlMe2Cl's Cl bonded to Al; its sort is unchecked against measurements", "r²SCAN": -1.04, "HSE06": -1.03, "PBEsol": -1.07}, {"member": "fluorinated monoclinic HfO₂(-111), with 18.3 F per nm²", "note": "2p3/2 of Cl in AlMe2Cl, bonded to Al, and to Hf of the surface; counted from free AlMe2Cl's Cl bonded to Al; its sort is unchecked against measurements", "r²SCAN": -0.08, "HSE06": -0.02, "PBEsol": -0.16}, {"member": "hydroxylated monoclinic HfO₂(-111), with 2.3 terminal OH and 2.3 bridging OH per nm²", "note": "2p3/2 of Cl in AlMe2Cl, bonded to Al, and to Hf of the surface; counted from free AlMe2Cl's Cl bonded to Al; its sort is unchecked against measurements", "r²SCAN": -1.59, "HSE06": -1.59, "PBEsol": -1.63}], "agreement": {"margin": 0.1, "all methods": {"on_each_member's_sign": {"agree": 2, "disagree": 0, "too_close_to_tell": 1}, "on_each_pair's_order": {"agree": 3, "disagree": 0}}, "HSE06 against r²SCAN": {"on_each_member's_sign": {"agree": 2, "disagree": 0, "too_close_to_tell": 1}, "on_each_pair's_order": {"agree": 3, "disagree": 0}, "mean_difference": 0.0233, "mean_absolute_difference_as_percent_of_the_mean_size": 2.6, "mean_absolute_difference_in_changes_between_members_as_percent_of_their_mean_size": 4.0}, "PBEsol against r²SCAN": {"on_each_member's_sign": {"agree": 2, "disagree": 0, "too_close_to_tell": 1}, "on_each_pair's_order": {"agree": 3, "disagree": 0}, "mean_difference": -0.05, "mean_absolute_difference_as_percent_of_the_mean_size": 5.5, "mean_absolute_difference_in_changes_between_members_as_percent_of_their_mean_size": 3.3}}}, {"quantity": "C 1s binding energy from the clean face's vacuum level, in eV", "methods_and_checks": ["Plane-wave PAW DFT in VASP 6.6.1, as the difference of total energies with and without a core hole, corrected on a surface for the hole's periodic images. Each functional takes the same structure, which r²SCAN+rVV10 in our DFT code relaxed, mostly from a learned potential's proposal. Each element's binding energies are tied to one measured line, so the functionals' agreement on their size shows little, and it's their changes between members that test them. The runs have a frozen core, and on our test molecules r²SCAN's 2p shifts of Al, Si, P and S were on average 6 to 7% larger than all-electron PySCF's, by up to 0.6 eV, and some metals' were off by as large a share or more. A small shift whose initial- and final-state parts nearly cancel can be off by a larger one. A member with unlike atoms of an element gives the sort that its note names. Unless the quantity names an element, that atom can be of another element from one member to the next, as the one that binds comes first. Outside metals each face has its own zero, its vacuum level, so a change of binding energy between faces includes that of their potentials, and spectra wouldn't show it as it stands. Members can differ in their site and coverage, and their own records have the known errors."], "members": [{"member": "bare monoclinic HfO₂(-111)", "note": "1s of C in AlMe2Cl, bonded to 3 H and Al, and to Hf of the surface; its sort is unchecked against measurements", "r²SCAN": 288.79, "HSE06": 288.84, "PBEsol": 288.86}, {"member": "fluorinated monoclinic HfO₂(-111), with 18.3 F per nm²", "note": "1s of C in AlMe2Cl, bonded to 3 H and Al; its sort is unchecked against measurements", "r²SCAN": 288.84, "HSE06": 288.9, "PBEsol": 288.92}, {"member": "hydroxylated monoclinic HfO₂(-111), with 2.3 terminal OH and 2.3 bridging OH per nm²", "note": "1s of C in AlMe2Cl, bonded to 3 H and Al; the mean of 1 at 288.11 and 1 at 288.33 in r²SCAN; its sort is unchecked against measurements", "r²SCAN": 288.22, "HSE06": 288.27, "PBEsol": 288.28}], "agreement": {"margin": 0.1, "all methods": {"on_each_member's_sign": {"agree": 3, "disagree": 0}, "on_each_pair's_order": {"agree": 2, "disagree": 0, "too_close_to_tell": 1}}, "HSE06 against r²SCAN": {"on_each_member's_sign": {"agree": 3, "disagree": 0}, "on_each_pair's_order": {"agree": 2, "disagree": 0, "too_close_to_tell": 1}, "mean_difference": 0.0533, "mean_absolute_difference_as_percent_of_the_mean_size": 0.0, "mean_absolute_difference_in_changes_between_members_as_percent_of_their_mean_size": 1.6}, "PBEsol against r²SCAN": {"on_each_member's_sign": {"agree": 3, "disagree": 0}, "on_each_pair's_order": {"agree": 2, "disagree": 0, "too_close_to_tell": 1}, "mean_difference": 0.07, "mean_absolute_difference_as_percent_of_the_mean_size": 0.0, "mean_absolute_difference_in_changes_between_members_as_percent_of_their_mean_size": 3.2}}}, {"quantity": "shift from free AlMe2Cl's C bonded to 3 H and Al, in eV", "methods_and_checks": ["Plane-wave PAW DFT in VASP 6.6.1, as the difference of total energies with and without a core hole, corrected on a surface for the hole's periodic images. Each functional takes the same structure, which r²SCAN+rVV10 in our DFT code relaxed, mostly from a learned potential's proposal. Each element's binding energies are tied to one measured line, so the functionals' agreement on their size shows little, and it's their changes between members that test them. The runs have a frozen core, and on our test molecules r²SCAN's 2p shifts of Al, Si, P and S were on average 6 to 7% larger than all-electron PySCF's, by up to 0.6 eV, and some metals' were off by as large a share or more. A small shift whose initial- and final-state parts nearly cancel can be off by a larger one. A member with unlike atoms of an element gives the sort that its note names. Unless the quantity names an element, that atom can be of another element from one member to the next, as the one that binds comes first. Outside metals each face has its own zero, its vacuum level, so a change of binding energy between faces includes that of their potentials, and spectra wouldn't show it as it stands. Members can differ in their site and coverage, and their own records have the known errors."], "members": [{"member": "bare monoclinic HfO₂(-111)", "note": "1s of C in AlMe2Cl, bonded to 3 H and Al, and to Hf of the surface; counted from free AlMe2Cl's C bonded to 3 H and Al; its sort is unchecked against measurements", "r²SCAN": -1.12, "HSE06": -1.1, "PBEsol": -1.13}, {"member": "fluorinated monoclinic HfO₂(-111), with 18.3 F per nm²", "note": "1s of C in AlMe2Cl, bonded to 3 H and Al; counted from free AlMe2Cl's C bonded to 3 H and Al; its sort is unchecked against measurements", "r²SCAN": -1.07, "HSE06": -1.04, "PBEsol": -1.08}, {"member": "hydroxylated monoclinic HfO₂(-111), with 2.3 terminal OH and 2.3 bridging OH per nm²", "note": "1s of C in AlMe2Cl, bonded to 3 H and Al; the mean of 1 at -1.80 and 1 at -1.58 in r²SCAN; counted from free AlMe2Cl's C bonded to 3 H and Al; its sort is unchecked against measurements", "r²SCAN": -1.69, "HSE06": -1.67, "PBEsol": -1.72}], "agreement": {"margin": 0.1, "all methods": {"on_each_member's_sign": {"agree": 3, "disagree": 0}, "on_each_pair's_order": {"agree": 2, "disagree": 0, "too_close_to_tell": 1}}, "HSE06 against r²SCAN": {"on_each_member's_sign": {"agree": 3, "disagree": 0}, "on_each_pair's_order": {"agree": 2, "disagree": 0, "too_close_to_tell": 1}, "mean_difference": 0.0233, "mean_absolute_difference_as_percent_of_the_mean_size": 1.8, "mean_absolute_difference_in_changes_between_members_as_percent_of_their_mean_size": 1.6}, "PBEsol against r²SCAN": {"on_each_member's_sign": {"agree": 3, "disagree": 0}, "on_each_pair's_order": {"agree": 2, "disagree": 0, "too_close_to_tell": 1}, "mean_difference": -0.0167, "mean_absolute_difference_as_percent_of_the_mean_size": 1.3, "mean_absolute_difference_in_changes_between_members_as_percent_of_their_mean_size": 3.2}}}, {"quantity": "shift from the substrate's own line, of a surface atom that the species has changed, in eV", "methods_and_checks": ["Plane-wave PAW DFT in VASP 6.6.1, as the difference of total energies with and without a core hole, corrected on a surface for the hole's periodic images. Each functional takes the same structure, which r²SCAN+rVV10 in our DFT code relaxed, mostly from a learned potential's proposal. Each element's binding energies are tied to one measured line, so the functionals' agreement on their size shows little, and it's their changes between members that test them. The runs have a frozen core, and on our test molecules r²SCAN's 2p shifts of Al, Si, P and S were on average 6 to 7% larger than all-electron PySCF's, by up to 0.6 eV, and some metals' were off by as large a share or more. A small shift whose initial- and final-state parts nearly cancel can be off by a larger one. A member with unlike atoms of an element gives the sort that its note names. Unless the quantity names an element, that atom can be of another element from one member to the next, as the one that binds comes first. Outside metals each face has its own zero, its vacuum level, so a change of binding energy between faces includes that of their potentials, and spectra wouldn't show it as it stands. Members can differ in their site and coverage, and their own records have the known errors."], "members": [{"member": "bare monoclinic HfO₂(-111)", "note": "4f7/2 of surface Hf bonded to 6 O, and to Cl of the species; its sort is unchecked against measurements", "r²SCAN": 0.13, "HSE06": 0.15, "PBEsol": 0.1}, {"member": "fluorinated monoclinic HfO₂(-111), with 18.3 F per nm²", "note": "4f7/2 of surface Hf bonded to 3 O and 4 F, and to Cl of the species; its own record has a doubt; its sort is unchecked against measurements. Its energy was slow to settle, probably as electrons drifted into a level that the hole pulls down, so every functional's value may include some or all of that transfer.", "HSE06": 1.1, "PBEsol": 0.99}, {"member": "hydroxylated monoclinic HfO₂(-111), with 2.3 terminal OH and 2.3 bridging OH per nm²", "note": "4f7/2 of surface Hf bonded to 6 O, and to Cl of the species; its sort is unchecked against measurements", "r²SCAN": 0.12, "HSE06": 0.14, "PBEsol": 0.1}]}]}